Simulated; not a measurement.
{"formula": "K3HgNp2O9", "space_group": "P-3m1", "property": "relaxed structure and formation energy", "method": {"name": "r²SCAN", "program": "dft", "known_error": "On compounds of Pa to Cm in our tests, with or without rVV10, it missed over 50 measured formation enthalpies by 0.07 to 0.08 eV per atom and 147 volumes by 2.2% on average."}, "notes": ["A learned potential took the relaxation's first steps, and DFT finished it. No distortion of lower symmetry was looked for, except any that an order of spins or orbitals brings, so the crystal may be unstable against one.", "The values with spin–orbit coupling rest on a further run, with no atom moved and the spins started along c. All the others leave it out. With Pa to Cm we haven't tested the coupling's effect on the formation energy against measurement, and it can differ much between functionals and between programs.", "The hull is built from a list of measured and predicted phases of these elements, in the same method. Most of those were relaxed by a learned potential and then loosely by DFT, which in a few left the potential's cell as it was.", "In our tests the cohesive energies of Th to Cm missed by up to 1 eV per atom.", "The states at the Fermi level are averaged over about 0.1 eV.", "A label such as K1 counts that element's sites, in the structure's order.", "The formation energy is relative to bcc K, solid Hg, α-Np and O₂ molecules.", "Our list of phases has no other structure of this formula, so none was compared.", "A partly filled 5f shell has several states in r²SCAN, and a calculation can end in one that is up to 0.1 eV per atom above the lowest, with another gap and another ranking of the magnetic orders.", "The moments on neptunium are the spins alone, without the orbital moment, which opposes the spin and is usually as large or larger. The real moments on neptunium, and their order, may be quite different, or they may vanish.", "Neptunium has no stable isotope, so this crystal is radioactive.", "r²SCAN can give a metal moments that are too large, or that the real one lacks, and can choose the wrong order."], "structure": {"cell": {"a": 6.024, "c": 7.444}, "sites": [["K", "1a", 0, 0, 0], ["K", "2d", "1/3", "2/3", 0.3482], ["Hg", "1b", 0, 0, 0.5], ["Np", "2d", "1/3", "2/3", 0.8363], ["O", "3e", 0.5, 0, 0], ["O", "6i", 0.1788, 0.8212, 0.6865]], "relaxed_in": "r²SCAN", "before_relaxation": {"source": "a calculated one from the Alexandria database", "space_group": "P-3m1", "cell": {"a": 6.101, "c": 7.545}, "sites": [["K", "1a", 0, 0, 0], ["K", "2d", "1/3", "2/3", 0.3484], ["Hg", "1b", 0, 0, 0.5], ["Np", "2d", "1/3", "2/3", 0.8381], ["O", "3e", 0.5, 0, 0], ["O", "6i", 0.1796, 0.8204, 0.6887]]}}, "values": {"formation_energy_eV_per_atom": -2.309, "energy_above_hull_meV_per_atom": 78, "cohesive_energy_eV_per_atom": 4.8, "band_gap_eV": 0.0, "states_at_fermi_level_per_eV_per_atom": 0.74, "unenhanced_sommerfeld_coefficient_mJ_per_K2_per_mol_of_atoms": 1.76, "density_g_per_cm3": 6.64, "volume_Å3_per_atom": 15.59, "magnetic_order": "antiferromagnetic", "kind_of_order_is_decided_in_this_method": true, "net_moment_μB_per_formula_unit": 0.0, "formation_energy_with_spin_orbit_eV_per_atom": -2.35, "band_gap_with_spin_orbit_eV": 0.0, "states_at_fermi_level_with_spin_orbit_per_eV_per_atom": 0.74, "dimensions_of_bonding": 3, "is_polar": false, "nearest_neighbours_Å": {"Np–O": 1.96, "Hg–O": 2.33, "K–O": 2.99}, "neighbours": {"K1": "12 O (6 at 2.99 and 6 at 3.01 Å) [KO₁₂ cuboctahedron]", "K2": "12 O (3 at 2.99, 6 at 3.03 and 3 at 3.12 Å) [KO₁₂ cuboctahedron]", "Hg": "6 O at 2.33 Å [HgO₆ octahedron]", "Np": "6 O (3 at 1.96 and 3 at 2.12 Å) [NpO₆ octahedron]", "O1": "2 Np at 2.12 Å (180° apart) and 4 K (2 at 3.01 and 2 at 3.12 Å)", "O2": "1 Np at 1.96 Å, 1 Hg at 2.33 Å and 4 K (2 at 2.99 and 2 at 3.03 Å)"}, "shortest_distances_of_other_pairs_Å": {"K–Np": 3.63, "K–Hg": 3.66}, "lowest_mixture_of_other_formulas": [{"formula": "K2NpO4", "space_group": "I4/mmm", "share_of_atoms": 0.467, "formation_energy_eV_per_atom": -2.722, "structure_is_from": "the Materials Project"}, {"formula": "K2Np2O7", "space_group": "Imma", "share_of_atoms": 0.367, "formation_energy_eV_per_atom": -2.895, "structure_is_from": "Alexandria"}, {"formula": "HgO", "space_group": "Pnma", "share_of_atoms": 0.133, "formation_energy_eV_per_atom": -0.403, "structure_is_from": "the Materials Project"}, {"formula": "O2", "space_group": "C2/m", "share_of_atoms": 0.033, "formation_energy_eV_per_atom": -0.028, "structure_is_from": "the Materials Project"}], "energy_above_that_mixture_meV_per_atom": 78}, "notes_on_the_results": {"notes": ["Through its 6 O, Hg shares corners with 6 Np. Through its 6 O, Np shares corners with 3 Hg and 3 Np (Np–O–Np 180°). That count leaves out K.", "Any gap is under 0.05 eV. Its Fermi level lies less than 0.1 eV above a gap of about 0.4 eV, with 1 electron between them for every 15 atoms, and less than 0.1 eV below a gap of about 1.4 eV, with 1 hole between them for every 15 atoms. r²SCAN puts the filled 5f levels of neptunium too high and the empty ones too low, which can close a gap. Such salts are usually insulators, so the real crystal may well have a gap."]}, "run_times": {"relaxation_and_ground_state": ["The learned potential PET-OMat, first guess at the structure, which DFT may not use (15 atoms): 7 s on 4 vCPUs (AMD EPYC).", "r²SCAN single point, 6 runs (15 atoms): from 17 s (144 k-points, light settings) to 4.7 min (144 k-points, spin-polarised, light settings) on 4 vCPUs (Intel Xeon), summing to 8.0 min.", "r²SCAN single point, 24 runs (spin-polarised): from 7 s (15 atoms, 100 k-points, light settings) to 7.8 min (30 atoms, 72 k-points, light settings) on 16 vCPUs, summing to 39 min.", "r²SCAN relaxation, 2 runs (15 atoms, 144 k-points, spin-polarised): 36 s (6 steps) and 4.5 min (2 steps) on 16 vCPUs.", "r²SCAN relaxation, with its SCF unconverged (15 atoms, 144 k-points, spin-polarised): 74 s on 16 vCPUs (Intel Xeon).", "r²SCAN single point with band energies (15 atoms, 448 k-points, bands at 117 k-points, spin-polarised): 9.2 min on 16 vCPUs (Intel Xeon).", "r²SCAN single point with density of states (15 atoms, 100 k-points, 800-point k-mesh for the density of states, spin-polarised): 45 s on 16 vCPUs (AMD EPYC).", "r²SCAN+SOC single point with density of states (15 atoms, 100 k-points, 800-point k-mesh for the density of states): 4.6 min on 16 vCPUs (Intel Xeon).", "Together these used 16 vCPU-hours."]}}